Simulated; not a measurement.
{"formula": "NaLaI4", "space_group": "P2/m", "property": "electric field gradients and quadrupole couplings", "method": {"name": "r²SCAN+rVV10", "program": "dft", "known_error": "In our tests on 74 crystals, 83 quadrupole couplings of various elements lay typically 10% from the measured ones, and within 25% four times in five, though small ones can be far off."}, "notes": ["The gradients are for atoms at rest. Vzz is the tensor's principal value of largest size. A coupling is the size of eQVzz/h, for the isotope's tabulated quadrupole moment Q (Stone, IAEA, INDC(NDS)-0833, 2021). A site's number counts its element's sites in the structure's order.", "Spin–orbit coupling is left out, which can move the gradients at and beside I. In our tests it moved some heavy elements' by next to nothing, and Bi's in Bi₂Se₃ by over half.", "The remaining notes are on the crystal's structure and ground state.", "The gap of a halide in r²SCAN+rVV10 is typically 25 to 35% too narrow, by our tests.", "With spin–orbit coupling a gap in r²SCAN+rVV10 is usually too narrow, so it needn't be nearer the real one than the gap without."], "values": {"sites": {"Na": {"Vzz_1e21_V_per_m2": 0.29, "asymmetry": 0.35, "isotope": "23Na", "quadrupole_coupling_size_MHz": 0.722, "highest_NQR_line_MHz": 0.368}, "La": {"Vzz_1e21_V_per_m2": -6.98, "asymmetry": 0.37, "isotope": "139La", "quadrupole_coupling_size_MHz": 34.8, "highest_NQR_line_MHz": 7.34}, "I1": {"Vzz_1e21_V_per_m2": -9.37, "asymmetry": 0.25, "Vzz_axis": "towards a neighbouring Na", "isotope": "127I", "quadrupole_coupling_size_MHz": 156, "highest_NQR_line_MHz": 46.2}, "I2": {"Vzz_1e21_V_per_m2": 4.84, "asymmetry": 0.37, "Vzz_axis": "towards a neighbouring La", "isotope": "127I", "quadrupole_coupling_size_MHz": 80.5, "highest_NQR_line_MHz": 23.6}}}, "structure": {"cell": {"a": 6.967, "b": 4.631, "c": 7.802, "beta": 91.31}, "sites": [["Na", "1a", 0, 0, 0], ["La", "1f", 0, 0.5, 0.5], ["I", "2m", 0.2633, 0, 0.6658], ["I", "2n", 0.2514, 0.5, 0.1735]], "relaxed_in": "r²SCAN+rVV10", "starting_structure": "a calculated one from the Alexandria database"}, "ground_state": {"method": "r²SCAN+rVV10", "program": "dft", "energy_above_hull_meV_per_atom": 57, "magnetic_order": "none"}, "notes_on_the_results": {"notes": ["By Löwdin's projections, I1's p orbital along the axis of Vzz holds 1.84 electrons, and the two across it 1.74 each on average; I2's p orbital along the axis of Vzz holds 1.76 electrons, and the two across it 1.86 each on average. These counts move charge from anions to cations, so they compare only between sites with like neighbours, and to about 0.03 electron. In our tests an imbalance of under 0.2 electron followed the gradient poorly."]}, "run_times": {"this_property": ["r²SCAN+rVV10 single point with electric field gradients (6 atoms, 144 k-points): 13 s on 4 vCPUs (AMD EPYC).", "r²SCAN+rVV10 single point (6 atoms, 144 k-points): 18 s on 4 vCPUs (AMD EPYC).", "Together these used 2.1 vCPU-minutes."]}}